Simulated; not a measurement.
{"formula": "AcIrF7", "space_group": "P2_1", "property": "band gap", "method": {"name": "HSE06, without phonons or spin–orbit coupling", "program": "The DFT code (and the DFT code for the ground state's spin–orbit coupling)", "known_error": "In our one test on a magnet of a 4d or 5d metal HSE06's gap was about 2 eV wider than the measured one, and in 44 magnetic insulators of 3d metals it missed by 0.7 eV on average."}, "notes": ["The least direct gap is taken within one spin.", "HSE06's band edges were sought on its k-mesh, at points where the ground state's bands lie at or near their edges, and where its own levels pointed to a narrower gap. So a place that symmetry doesn't fix is usually taken from those bands, and is only rough.", "Spin–orbit coupling, which is left out, may change this gap.", "An atomic sphere holds only a third to three quarters of a 4d or 5d ion's spin.", "Coordinates of k are in the reciprocal axes of the conventional cell.", "The remaining notes are on the crystal's structure and ground state.", "The magnetic orders were compared without spin–orbit coupling, which is strong on Ir, and can change which is lowest.", "r²SCAN can choose the wrong magnetic order, or give one to a crystal that really has none."], "caution": "The crystal's structure or ground state is in some doubt; see the notes after the results.", "values": {"band_gap_eV": 2.22, "gap_type": "indirect, but nearly direct", "valence_top_at": "zone-boundary point k = (0, 0.5, 0.5)", "conduction_bottom_at": "zone-boundary point k = (0.5, 0, 0)", "least_direct_gap_eV": 2.24, "least_direct_gap_at": "near k = (0, 0.46, 0.5)", "band_gap_with_spin_orbit_eV": null, "sizes_of_the_largest_moments_within_atomic_spheres_μB": {"Ir": 0.53}}, "structure": {"cell": {"a": 6.526, "b": 5.502, "c": 8.596, "beta": 100.7}, "sites": [["Ac", "2a", 0.1704, 0, 0.1872], ["Ir", "2a", 0.3009, 0.0092, 0.7188], ["F", "2a", 0.0428, 0.8188, 0.715], ["F", "2a", 0.0809, 0.6266, 0.0405], ["F", "2a", 0.1319, 0.2972, 0.7082], ["F", "2a", 0.2515, 0.9917, 0.4925], ["F", "2a", 0.3546, 0.0338, 0.9469], ["F", "2a", 0.4444, 0.6992, 0.2841], ["F", "2a", 0.5242, 0.225, 0.2649]], "relaxed_in": "r²SCAN", "starting_structure": "a guess, made by putting other elements into another crystal's structure, and relaxing or resizing it with learned potentials"}, "ground_state": {"method": "r²SCAN", "program": "The DFT code, and the DFT code for spin–orbit coupling, in r²SCAN's locally collinear form", "energy_above_hull_meV_per_atom": 0, "band_gap_eV": 0.6, "band_gap_with_spin_orbit_eV": 0.68, "magnetic_order": "ferromagnetic", "kind_of_order_is_decided_in_this_method": false}, "notes_on_the_results": {"notes": ["Both edges belong to the minority spin.", "HSE06 with spin–orbit coupling isn't set up here for magnets. The change that the coupling makes in r²SCAN would leave a gap of 2.31 eV, but what it does to this partly filled shell there needn't hold in HSE06.", "The remaining notes are on the crystal's structure and ground state.", "The magnetic order is undecided, since the lowest states are too close to rank with confidence.", "Spin–orbit coupling takes the ground state's largest spin moment from 0.51 to 0.23 μB.", "The two runs' gaps are 0.71 eV with the coupling and 0.63 eV without it, and the gap that is given adds that change to the ground state's own. The spins' common axis was held where it started, and another may be lower in energy. The DFT code warned that the run with the coupling may be on a saddle point, so there may be a lower state.", "With spin–orbit coupling, Ir's spin density can point many ways within each atom, and r²SCAN has no unique form for that. The run with it takes the locally collinear form, which follows the spin's direction at each point. The gap and Ir's spin can depend strongly on that choice, and on the code. The projected form, which is the DFT code's default and takes only the spin along one axis, tends to give narrower gaps, and the multicollinear form wider ones. None is known to be the most accurate."]}, "run_times": {"this_property": ["HSE06 single point with band energies (18 atoms, 24 k-points, bands at 7 k-points, spin-polarised): 2.0 min on 32 vCPUs (Intel Xeon)."]}}